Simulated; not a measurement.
{"formula": "Lu2Ti2O7", "space_group": "Fd-3m", "property": "band gap under pressure", "method": {"name": "r²SCAN, from cells of slightly less and more volume with the shape and atoms relaxed, at 0 K", "program": "dft", "known_error": "In our tests of r²SCAN on nine mostly stiff crystals without moments, the gap's dE/d ln V was on average 1.0 eV from the measured one and its dE/dP 7 meV per GPa, though a soft crystal's error per GPa can be many times that."}, "notes": ["The remaining notes are on the crystal's structure and ground state.", "A real form can lie above another if it is made at high pressure or temperature. DFT can also misrank two forms, as r²SCAN puts rutile above anatase, and hcp Co above bcc.", "In a wide-gap oxide of Ti, V, Nb, Ta, Mo or W, the gap in r²SCAN is typically 0 to 15% below the measured edge of absorption, by our tests."], "caution": "Some of these results are doubtful; see the notes after them.", "values": {"gap_slope_with_pressure_meV_per_GPa": 2.5, "gap_slope_with_log_volume_eV": -0.52, "least_direct_gap_slope_with_log_volume_eV": -0.22, "hydrostatic_bulk_modulus_GPa": 211}, "structure": {"origin_choice": 2, "cell": {"a": 9.999}, "sites": [["Lu", "16c", 0, 0, 0], ["Ti", "16d", 0.5, 0.5, 0.5], ["O", "8a", 0.125, 0.125, 0.125], ["O", "48f", 0.4179, 0.125, 0.125]], "relaxed_in": "r²SCAN", "starting_structure": "a calculated one from the Materials Project"}, "ground_state": {"method": "r²SCAN", "program": "dft", "energy_above_hull_meV_per_atom": 19, "band_gap_eV": 3.07, "magnetic_order": "none"}, "notes_on_the_results": {"notes": ["With 2% less and more volume (steps of 0.02 in ln V), and the shape and atoms relaxed, the pressure changes by +4.39 and −4.04 GPa, which is a bulk modulus of 211 GPa.", "The r²SCAN gap changes by +9 meV when squeezed and by −12 meV when stretched, so dE/d ln V is −0.52 eV and dE/dP is 2.5 meV per GPa.", "The least direct gap changes by +3 meV when squeezed and by −6 meV when stretched, so its dE/d ln V is −0.22 eV and its dE/dP is 1.0 meV per GPa. The two sides differ, so that slope is rough.", "A slope of under 1 eV in the volume is within the method's error, so even its sign is unsure.", "The remaining notes are on the crystal's structure and ground state.", "The crystal lies 19 meV per atom above another structure of this formula, one built by analogy with a form of Tb₂Ti₂O₇, in space group P2_1."]}, "run_times": {"this_property": ["r²SCAN relaxation in a fixed cell, 3 runs (22 atoms, 6×6×6 k-mesh): from 14 s (1 step) to 19 s (3 steps) on 16 vCPUs, summing to 52 s.", "r²SCAN single point with band energies, 3 runs (22 atoms, 4×4×4 k-mesh, bands at 8 k-points): 7 s each on 4 vCPUs (AMD EPYC), summing to 21 s.", "Together these used 15 vCPU-minutes."]}}